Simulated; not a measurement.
{"formula": "Ga2Ge2O7", "space_group": "C2/m", "property": "surface energy and band edges", "of": {"face": "(1 1 0)", "termination": "2 O, with Ga at 0.55 Å beneath it as cut"}, "method": {"name": "r²SCAN on a slab, with HSE06 for the band edges that are marked so", "program": "dft", "known_error": "In our tests on ten faces, ionisation energies were on average 0.4 eV off in HSE06 and 0.8 in r²SCAN, and up to 1.1 and 1.7 too low (MgO), and seven faces' affinities 0.3 and 0.4 eV off on average, and up to 0.9 and 1.2; the surface energy is untested."}, "notes": ["The band edges are the crystal's own, and leave out the face's states in the gap.", "The cut breaks 15.8 Ga–O (2.06 Å) and 7.9 Ge–O (2.19 Å) bonds per nm², for the two new faces together.", "The slab is bare and stoichiometric. A learned potential (PET-OMat) chose its cut and starting positions, from which r²SCAN relaxed it, with its middle held. A reconstruction may have been missed.", "The remaining notes are on the crystal's structure and ground state.", "The gap in r²SCAN is typically 20 to 30% too narrow, by our tests."], "caution": "The crystal's structure or ground state is in some doubt; see the notes after the results.", "values": {"surface_energy_J_per_m2": 0.89, "ionisation_energy_eV": 8.63, "electron_affinity_eV": 5.31, "ionisation_energy_hse06_eV": 9.43, "electron_affinity_hse06_eV": 4.97, "gap_at_face_eV": 2.62, "filled_surface_states_above_valence_top_eV": 0.59, "empty_surface_states_below_conduction_bottom_eV": 0.11, "tensile_surface_stress_averaged_over_directions_N_per_m": 5.6, "outer_atoms_move_out_from_slab_middle_A": {"O": {"least": -0.16, "greatest": 0.05}}}, "structure": {"cell": {"a": 6.114, "b": 8.454, "c": 4.888, "beta": 101.78}, "sites": [["Ga", "4g", 0, 0.309, 0], ["Ge", "4i", 0.2488, 0, 0.3944], ["O", "2c", 0, 0, 0.5], ["O", "4i", 0.4291, 0, 0.7354], ["O", "8j", 0.2362, 0.1771, 0.2017]], "relaxed_in": "r²SCAN", "starting_structure": "a calculated one from the Open Quantum Materials Database", "slab": {"atoms": 55, "thickness_A": 24.4, "surface_cell": {"a": 4.89, "b": 5.22, "gamma": 83.1}}}, "ground_state": {"method": "r²SCAN", "program": "dft", "energy_above_hull_meV_per_atom": 82, "magnetic_order": "none"}, "notes_on_the_results": {"notes": ["The remaining notes are on the crystal's structure and ground state.", "Another structure of this formula, one built by analogy in space group C2/c, lies 47 meV per atom below the crystal."]}, "run_times": {"this_property": ["The learned potential PET-OMat, first guess at the structure, which DFT may not use (11 atoms): 14 s on 4 vCPUs (Intel Xeon).", "The learned potential PET-OMat, screening and relaxations of candidate slabs, 3 runs (at most 128 atoms): from 1.7 min (1 face) to 18 min (14 faces) on 16 vCPUs (AMD EPYC), summing to 21 min.", "r²SCAN relaxation in a fixed cell, 6 runs (cell with vacuum): from 9 s (33 atoms, 12 k-points, 6 steps) to 33 s (55 atoms, 16 k-points, 8 steps) on 16 vCPUs (AMD EPYC), summing to 2.0 min.", "r²SCAN single point, 6 runs (cell with vacuum): from 10 s to 21 s (both of those: 33 atoms, 20 k-points) on 16 vCPUs, summing to 96 s.", "r²SCAN single point, 5 runs: from 8 s (11 atoms, 135 k-points) to 16 s (33 atoms, 9 k-points, cell with vacuum) on 4 vCPUs (AMD EPYC), summing to 54 s.", "r²SCAN single point with band energies, 2 runs (55 atoms, 20 k-points, cell with vacuum): 34 s (bands at 38 k-points) and 46 s (bands at 29 k-points) on 16 vCPUs.", "r²SCAN single point with band energies, 2 runs (11 atoms, bands at 1 k-point): 5 s (48 k-points) and 5 s (75 k-points) on 4 vCPUs (AMD EPYC).", "HSE06 single point with band energies (11 atoms, 48 k-points, bands at 4 k-points): 11 s on 16 vCPUs (AMD EPYC).", "HSE06 single point, 2 runs (33 atoms, cell with vacuum): 22 s (6 k-points) and 54 s (9 k-points) on 16 vCPUs.", "Together these used 7.5 vCPU-hours.", "These runs were for 4 cuts of its faces together."]}}